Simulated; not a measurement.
{"formula": "TaMn3Pt12", "space_group": "P4/mmm", "property": "magnetic ground state among collinear orders", "method": {"name": "r²SCAN", "program": "dft", "known_error": "On metals of V to Ni other than oxides and halides in our tests, it told rightly whether a magnet has a net moment or is an antiferromagnet in 82 of 96, made strong magnets' net moments 14% too large on average, and gave moments to 13 of 22 that have no magnetic order. Its competing phases and elements may have used any of our builds. Put on one zero, their energies agreed within 0.13 meV per atom in nine of ten, but about one magnetic run in fifty ended in another state."}, "notes": ["The moments are spins alone, and a site's is that within a sphere whose radius is about 0.4 of its atom's shortest bond.", "A label such as Mn1 counts that element's sites, in the structure's order.", "The values with spin–orbit coupling rest on a further run, with no atom moved and the spins started along c. All the others leave it out.", "The polarisation is averaged over about 0.1 eV.", "Moments that are too large can reverse the polarisation's sign, as they do in iron.", "In our tests r²SCAN made most magnetic metals' net moments too large, a few by over half. A weak moment can be several times too large, and even a large one may not be real."], "caution": "Some of these results are doubtful; see the notes after them.", "values": {"magnetic_order": "ferromagnetic", "kind_of_order_is_decided_in_this_method": false, "net_moment_μB_per_formula_unit": 14.2, "magnetisation_T": 0.68, "site_moments_μB": {"Mn1": 4.06, "Mn2": 4.13, "Pt1": 0.04, "Pt2": 0.27, "Pt3": 0.17, "Pt4": 0.1, "Pt5": 0.23}, "spin_polarisation_at_fermi_level_percent": 16, "with_spin_orbit": {"sizes_of_spin_moments_μB": {"Mn": 4.09, "Pt": {"from": 0.06, "to": 0.25}}, "net_spin_moment_μB_per_formula_unit": 14.1}, "without_it_on_the_same_k_points": {"sizes_of_spin_moments_μB": {"Mn": 4.11, "Pt": {"from": 0.06, "to": 0.27}}, "net_spin_moment_μB_per_formula_unit": 14.26}, "list_of_orders": [{"order": "parallel spins", "energy_meV_per_magnetic_atom": 0}, {"order": "spins opposed in none of the Mn1–Mn2 pairs at 3.84 Å, none of the Mn1–Mn1 pairs at 3.93 Å and all of the Mn2–Mn2 pairs at 7.97 Å", "energy_meV_per_magnetic_atom": 2.0}, {"order": "spins opposed in half of the Mn1–Mn2 pairs at 3.84 Å, none of the Mn1–Mn1 pairs at 3.93 Å and all of the Mn2–Mn2 pairs at 7.97 Å", "energy_meV_per_magnetic_atom": 23}, {"order": "spins opposed in all of the Mn1–Mn2 pairs at 3.84 Å, none of the Mn1–Mn1 pairs at 3.93 Å and none of the Mn2–Mn2 pairs at 7.97 Å", "energy_meV_per_magnetic_atom": 24}]}, "structure": {"cell": {"a": 3.935, "c": 15.645}, "sites": [["Ta", "1a", 0, 0, 0], ["Mn", "1b", 0, 0, 0.5], ["Mn", "2g", 0, 0, 0.2548], ["Pt", "1c", 0.5, 0.5, 0], ["Pt", "1d", 0.5, 0.5, 0.5], ["Pt", "2h", 0.5, 0.5, 0.2503], ["Pt", "4i", 0, 0.5, 0.1241], ["Pt", "4i", 0, 0.5, 0.376]], "relaxed_in": "r²SCAN", "starting_structure": "a calculated one from the Alexandria database"}, "ground_state": {"method": "r²SCAN", "program": "dft", "energy_above_hull_meV_per_atom": 11}, "notes_on_the_results": {"notes": ["By their coarse meshes of k-points, the list's energies can be several meV off.", "The magnetic order is undecided, since the lowest states are too close to rank with confidence. One of them has opposed spins and no net moment, and the values are for another.", "This is the lowest state found from 15 collinear starts. The list's distances and energies, per Mn, are from rougher runs with fewer k-points, on the structure relaxed from parallel spins. With the full k-points, and relaxed only where that promised a gain, the best other state lies 1.1 meV per Mn higher. The list leaves out further states, from +34 up."]}}